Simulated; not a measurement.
{"formula": "MgHfCo2", "space_group": "Fm-3m", "property": "altermagnetism and spin splitting", "method": {"name": "r²SCAN", "program": "dft", "known_error": "Its classing of a given order agreed with a second analysis for all 137 antiferromagnets in our tests, so it is as sure as the calculated order and structure."}, "notes": ["The values leave out spin–orbit coupling.", "The remaining notes are on the crystal's structure and ground state.", "r²SCAN puts the magnetic metals Cr, Fe and Co too low in energy beside many of their compounds, so one that has been made can seem unstable, most of all where that element is among its competing phases.", "r²SCAN can give a metal moments that are too large, or that the real one lacks, and can choose the wrong order."], "caution": "The crystal's structure or ground state is in some doubt; see the notes after the results.", "values": {"is_altermagnet": false, "largest_spin_moment_within_a_sphere_μB": 1.21}, "structure": {"cell": {"a": 6.162}, "sites": [["Mg", "4a", 0, 0, 0], ["Hf", "4b", 0.5, 0.5, 0.5], ["Co", "8c", 0.25, 0.25, 0.25]], "relaxed_in": "r²SCAN", "starting_structure": "a calculated one from the Alexandria database"}, "ground_state": {"method": "r²SCAN", "program": "dft", "energy_above_hull_meV_per_atom": 78, "magnetic_order": "antiferromagnetic"}, "notes_on_the_results": {"notes": ["In the calculated order, spins are opposed in 1/3 of the Co–Co pairs at 3.08 Å and in 2/3 at 4.36 Å. The real crystal's pattern can be another.", "It isn't an altermagnet, since a translation takes one spin's atoms to the other's, which makes the two spins' bands the same at every k-point. None of the orders that were searched is one.", "The remaining notes are on the crystal's structure and ground state.", "In its magnetic order, a distortion strains the crystal by up to 1.7%, which is averaged out in the structure that is given."]}}